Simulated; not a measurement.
{"formula": "Ta4Cr2C3P3", "space_group": "C2/c", "property": "magnetic ground state among collinear orders", "method": {"name": "r²SCAN", "program": "dft", "known_error": "On metals of V to Ni other than oxides and halides in our tests, it told rightly whether a magnet has a net moment or is an antiferromagnet in 82 of 96, made strong magnets' net moments 14% too large on average, and gave moments to 13 of 22 that have no magnetic order. Its competing phases and elements may have used any of our builds. Put on one zero, their energies agreed within 0.13 meV per atom in nine of ten, but about one magnetic run in fifty ended in another state."}, "notes": ["The moments are spins alone, and a site's is that within a sphere whose radius is about 0.4 of its atom's shortest bond.", "A label such as Ta2 counts that element's sites, in the structure's order.", "The values with spin–orbit coupling rest on a further run, with no atom moved and the spins started along c. All the others leave it out.", "The polarisation is averaged over about 0.1 eV.", "Moments that are too large can reverse the polarisation's sign, as they do in iron.", "r²SCAN puts the magnetic metals Cr, Fe and Co too low in energy beside many of their compounds, so one that has been made can seem unstable, most of all where that element is among its competing phases.", "In our tests r²SCAN made most magnetic metals' net moments too large, a few by over half. A weak moment can be several times too large, and even a large one may not be real."], "caution": "Some of these results are doubtful; see the notes after them.", "values": {"magnetic_order": "ferromagnetic", "kind_of_order_is_decided_in_this_method": true, "net_moment_μB_per_formula_unit": 4.52, "magnetisation_T": 0.34, "site_moments_μB": {"Ta2": -0.03, "Cr": 2.21, "C2": -0.03, "P1": -0.04, "P2": -0.04}, "spin_polarisation_at_fermi_level_percent": 36, "with_spin_orbit": {"sizes_of_spin_moments_μB": {"Cr": 2.2}, "net_spin_moment_μB_per_formula_unit": 4.48}, "without_it_on_the_same_k_points": {"sizes_of_spin_moments_μB": {"Cr": 2.2}, "net_spin_moment_μB_per_formula_unit": 4.45}, "list_of_orders": [{"order": "parallel spins", "energy_meV_per_magnetic_atom": 0}, {"order": "spins opposed in all of the Cr–Cr pairs at 2.94 Å, none at 3.38 Å and none at 4.42 Å", "energy_meV_per_magnetic_atom": 18.3}, {"order": "spins opposed in half of the Cr–Cr pairs at 2.94 Å, none at 3.38 Å and none at 4.42 Å", "energy_meV_per_magnetic_atom": 18.4}, {"order": "spins opposed in none of the Cr–Cr pairs at 2.94 Å, none at 3.38 Å and half at 4.42 Å", "energy_meV_per_magnetic_atom": 23}]}, "structure": {"cell": {"a": 9.668, "b": 5.588, "c": 11.834, "beta": 105.97}, "sites": [["Ta", "8f", 0.1172, 0.092, 0.1013], ["Ta", "8f", 0.2202, 0.0797, 0.3988], ["Cr", "8f", 0.0469, 0.4182, 0.8986], ["C", "4c", 0.25, 0.25, 0], ["C", "8f", 0.0828, 0.2524, 0.5], ["P", "4e", 0, 0.8973, 0.25], ["P", "8f", 0.156, 0.4274, 0.2501]], "relaxed_in": "r²SCAN", "starting_structure": "a calculated one from the Open Quantum Materials Database"}, "ground_state": {"method": "r²SCAN", "program": "dft", "energy_above_hull_meV_per_atom": 74}, "notes_on_the_results": {"notes": ["By their coarse meshes of k-points, the list's energies can be several meV off.", "This is the lowest state found from 14 collinear starts. The list's distances and energies, per Cr, are from rougher runs with fewer k-points, on the structure relaxed from parallel spins. With the two compared states relaxed and with the full k-points, the best other state lies 12.3 meV per Cr higher. The list leaves out further states, from +43 up."]}}